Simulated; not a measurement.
{"material": "I4/mcm CuAl₂(101) on P6₃/mmc Be(0001)", "family": "joints between two conductors", "design": {"substrate": "Be", "film": "CuAl2", "fit": 1}, "method": "One abrupt interface between two stoichiometric slabs in vacuum, at 0 K, with the film strained to the substrate. Indices are on the axes of each space group's standard setting. Each crystal was relaxed beforehand in r²SCAN+rVV10 in VASP. The learned potential PET-MAD ranked its faces and endings, and with D3 chose the arrangement, and but for magnetic metals and some other magnets set the film's thinning and inner displacements and each slab's far face, which DFT holds as they are. r²SCAN+rVV10 in our DFT code (PAW, 480 eV, dipole correction) relaxed up to 6 Å on each side of the interface, and the same atoms of each slab alone, for up to three pairs of endings. The values are those of the pair with the highest work of separation less the cost of its two cuts, which is the potential's less what the bare slabs gain in DFT.", "check_against_measurements": {"summary": "The works were compared with published values for 30 pairs. The 6 pairs of solid elements, whose values rest on estimated surface energies, were 0.27 J/m² off (root mean square), but the 24 of a metal on a carbide, nitride or boride, mostly measured as liquid drops and then raised by 28% (the median by which the solid metals' calculated surface energies exceed their liquids' measured surface tensions), were 1.3 J/m² too high on average, and their differences hardly beat predicting none (1.15 against 1.26 J/m²). The work functions of 41 faces, nearly all of elements, were 0.31 eV off, and 0.11 eV too low on average. Works between other compounds, and the distance, are unchecked. About a fifth of the library was added after this comparison: most of its magnets, ordered alloys and semimetals, every crystal of over 24 atoms, and those with Pr, Nd or a noble gas.", "properties": {"work of separation": {"bar": "missed, with an error in a change of 1.18 J/m², against a bar of 0.45 and 1.44 for predicting no change", "least_change_taken_as_resolved": "1.45 J/m²"}, "contact potential": {"bar": "missed, with an error in a change of 0.41 eV, against a bar of 0.30 and 0.82 for predicting no change", "least_change_taken_as_resolved": "0.45 eV"}}}, "warnings": ["Nothing tests how far the two crystals would react in time, or whether this interface could be grown. Other faces, endings or oxygen contents can give very different values."], "substrate": {"formula": "Be", "space_group": "P6_3/mmc", "lattice_lengths_A": [2.261, 2.261, 3.574], "face": "(0001)", "cells_in_the_ending": 1, "outer_planes_before_relaxing": "Be, Be at 1.8 Å", "bare_work_function_eV": 5.43}, "film": {"formula": "CuAl2", "space_group": "I4/mcm", "lattice_lengths_A": [5.99, 5.99, 4.791], "face": "(101)", "cells_in_the_ending": 1, "outer_planes_before_relaxing": "Al, Cu at 0.3 Å, Al at 0.7 Å, Al at 1.9 Å", "on_the_relaxed_bare_face": "each element's outermost atom lies at a depth of 0.0 Å for Al and 0.3 Å for Cu", "note": "The lattice lengths are the unstrained crystal's, and the bare levels the strained film's.", "bare_work_function_eV": 4.63}, "fit": "3 cells of CuAl₂(101) on 16 of Be(0001), with [10-1] along [10-10], in 70.9 Å² and 159 atoms; the film is strained by +2.1% and +0.7% in the plane and −1.5% along its normal", "values": {"work_of_separation_J_per_m2": 2.46, "shortest_distance_across_A": 2.23, "contact_potential_eV": -0.8}, "standard_errors": {}, "definitions": {"work_of_separation_J_per_m2": "The energy to part the interface into two relaxed slabs, with the film still strained.", "shortest_distance_across_A": "The shortest distance between an atom of the substrate and one of the film.", "contact_potential_eV": "The film's work function less the substrate's, on the bare faces that join."}, "search": ["the learned potential PET-MAD, with D3's dispersion, relaxed 32 placings, and has a work of separation of 2.56 J/m² for this one", "Be ends, before relaxing and in one cell of its face, in Be, Be at 1.8 Å", "CuAl₂ ends, before relaxing and in one cell of its face, in Al, Cu at 0.3 Å, Al at 0.7 Å, Al at 1.9 Å"], "other_endings": [], "bonding": "shortest distance across 2.23 Å (Al–Be, the film's atom first); contacts within 1.17 times their covalent radii and 0.7 Å of both atoms' shortest: Al–Be 7.1 per nm² at 2.23–2.50 Å, Cu–Be 12.7 per nm² at 2.24–2.56 Å", "structure": {"cell_A": [[-6.784, 3.917, 0.0], [-7.915, -5.875, 0.0], [0.0, 0.0, 35.84]], "symbols": "Be Be Be Be Be Be Be Be Be Be Be Be Be Be Be Be Be Be Be Be Be Be Be Be Be Be Be Be Be Be Be Be Be Be Be Be Be Be Be Be Be Be Be Be Be Be Be Be Be Be Be Be Be Be Be Be Be Be Be Be Be Be Be Be Be Be Be Be Be Be Be Be Be Be Be Be Be Be Be Be Be Be Be Be Be Be Be Be Be Be Be Be Be Be Be Be Al Cu Al Al Cu Al Al Cu Al Al Cu Al Al Cu Al Al Cu Al Al Cu Al Al Cu Al Al Cu Al Al Cu Al Al Cu Al Al Cu Al Al Cu Al Al Cu Al Al Cu Al Al Cu Al Al Cu Al Al Cu Al Al Cu Al Al Cu Al Al Cu Al", "substrate_atoms": 96, "positions_from_the_learned_potential_A": [[-12.44, -0.65, 6.77], [-11.31, -1.3, 8.6], [-12.43, -0.65, 10.39], [-11.3, -1.3, 12.17], [-12.43, -0.66, 13.96], [-11.33, -1.32, 15.79], [-9.05, -2.61, 6.77], [-7.91, -3.26, 8.6], [-9.04, -2.61, 10.39], [-7.91, -3.26, 12.16], [-9.05, -2.61, 13.94], [-7.96, -3.29, 15.68], [-10.18, -0.65, 6.77], [-9.05, -1.3, 8.6], [-10.17, -0.65, 10.39], [-9.04, -1.3, 12.17], [-10.18, -0.65, 13.97], [-9.01, -1.34, 15.76], [-4.52, -2.61, 6.77], [-10.18, 0.66, 8.6], [-4.52, -2.61, 10.39], [-10.17, 0.66, 12.17], [-4.52, -2.62, 13.96], [-10.12, 0.61, 15.82], [-6.79, -2.61, 6.77], [-5.65, -3.26, 8.6], [-6.78, -2.61, 10.39], [-5.65, -3.26, 12.16], [-6.78, -2.62, 13.92], [-5.67, -3.29, 15.74], [-7.92, -0.65, 6.77], [-6.78, -1.3, 8.6], [-7.91, -0.65, 10.39], [-6.78, -1.3, 12.17], [-7.91, -0.65, 13.97], [-6.77, -1.32, 15.68], [-9.05, 1.31, 6.77], [-7.91, 0.66, 8.6], [-9.04, 1.31, 10.39], [-7.91, 0.66, 12.17], [-9.04, 1.29, 13.94], [-7.86, 0.66, 15.79], [-5.65, -0.65, 6.77], [-4.52, -1.3, 8.6], [-5.65, -0.65, 10.39], [-4.53, -1.31, 12.17], [-5.65, -0.66, 13.97], [-4.48, -1.33, 15.81], [-6.79, 1.31, 6.77], [-5.65, 0.66, 8.6], [-6.78, 1.31, 10.39], [-5.65, 0.65, 12.17], [-6.77, 1.32, 13.96], [-5.6, 0.64, 15.81], [-1.13, -0.65, 6.77], [-6.78, 2.61, 8.6], [-1.13, -0.65, 10.39], [-6.78, 2.61, 12.16], [-1.11, -0.65, 13.93], [-6.8, 2.69, 15.77], [-3.39, -0.65, 6.77], [-2.26, -1.3, 8.6], [-3.39, -0.65, 10.39], [-2.26, -1.31, 12.16], [-3.4, -0.66, 13.94], [-2.24, -1.26, 15.58], [-4.52, 1.31, 6.77], [-3.39, 0.66, 8.6], [-4.52, 1.31, 10.39], [-3.39, 0.65, 12.17], [-4.52, 1.29, 13.94], [-3.39, 0.63, 15.78], [-13.57, -2.61, 6.77], [-12.44, -3.26, 8.6], [-13.57, -2.61, 10.39], [-4.52, 2.61, 12.15], [-13.58, -2.6, 13.91], [-12.48, -3.22, 15.56], [-10.18, -4.57, 6.77], [-9.05, -5.22, 8.6], [-10.17, -4.57, 10.39], [-9.04, -5.22, 12.17], [-2.27, 1.29, 13.95], [-9.06, -5.2, 15.8], [-11.31, -2.61, 6.77], [-10.18, -3.26, 8.6], [-11.3, -2.61, 10.39], [-10.17, -3.27, 12.16], [-11.29, -2.61, 13.9], [-10.26, -3.26, 15.7], [-7.92, -4.57, 6.77], [-13.57, -1.3, 8.6], [-7.91, -4.57, 10.39], [-13.56, -1.3, 12.16], [-7.93, -4.57, 13.94], [-13.58, -1.3, 15.72], [-6.71, 0.26, 29.07], [-5.94, -2.05, 28.86], [-8.48, -1.78, 28.46], [-8.81, 0.72, 27.34], [-4.54, -2.92, 26.98], [-6.04, -0.88, 26.61], [-8.36, -1.8, 25.5], [-9.94, 0.25, 25.13], [-5.7, -3.33, 24.79], [-6.05, -0.9, 23.66], [-8.59, -0.55, 23.31], [-8.28, -3.09, 22.96], [-5.67, -3.36, 21.81], [-7.23, -1.31, 21.48], [-9.77, -0.96, 21.13], [-8.28, -3.12, 20.03], [-5.85, -2.08, 19.66], [-7.47, -0.12, 19.28], [-9.81, -0.97, 18.09], [-4.53, -2.88, 17.71], [-7.03, -2.68, 17.69], [-11.61, -0.39, 29.07], [-10.84, -2.7, 28.86], [-13.38, -2.43, 28.46], [-6.93, -3.85, 27.34], [-9.44, -3.57, 26.98], [-10.94, -1.53, 26.61], [-13.26, -2.45, 25.5], [-8.06, -4.32, 25.13], [-10.6, -3.99, 24.79], [-10.95, -1.55, 23.66], [-13.49, -1.2, 23.31], [-5.26, 2.14, 22.96], [-10.57, -4.0, 21.8], [-12.13, -1.96, 21.46], [-7.88, -5.53, 21.13], [-5.27, 2.14, 20.0], [-10.74, -2.74, 19.61], [-12.39, -0.76, 19.23], [-7.83, -5.67, 18.01], [-9.29, -3.62, 17.69], [-11.86, -3.55, 17.68], [-1.81, 0.91, 29.07], [-7.82, 2.52, 28.86], [-3.58, -1.13, 28.46], [-3.91, 1.38, 27.34], [-6.42, 1.65, 26.98], [-1.14, -0.23, 26.61], [-3.46, -1.14, 25.5], [-5.04, 0.9, 25.13], [-7.58, 1.24, 24.79], [-1.15, -0.24, 23.66], [-3.69, 0.11, 23.31], [-3.38, -2.43, 22.96], [-7.55, 1.22, 21.82], [-2.33, -0.65, 21.47], [-4.87, -0.27, 21.13], [-3.41, -2.45, 20.05], [-7.74, 2.46, 19.63], [-2.48, 0.55, 19.26], [-4.83, -0.35, 18.09], [-6.41, 1.55, 17.73], [-8.95, 1.77, 17.7]], "relaxed_positions_A": [[-12.44, -0.65, 6.77], [-11.31, -1.3, 8.6], [-12.43, -0.65, 10.39], [-11.3, -1.3, 12.18], [-12.43, -0.66, 13.99], [-11.33, -1.32, 15.84], [-9.05, -2.61, 6.77], [-7.91, -3.26, 8.6], [-9.04, -2.61, 10.39], [-7.91, -3.26, 12.18], [-9.05, -2.61, 13.97], [-7.95, -3.28, 15.73], [-10.18, -0.65, 6.77], [-9.05, -1.3, 8.6], [-10.17, -0.65, 10.39], [-9.04, -1.3, 12.19], [-10.18, -0.65, 14.0], [-9.0, -1.34, 15.83], [-4.52, -2.61, 6.77], [-10.18, 0.66, 8.6], [-4.52, -2.61, 10.39], [-10.17, 0.66, 12.19], [-4.51, -2.62, 13.99], [-10.11, 0.62, 15.88], [-6.79, -2.61, 6.77], [-5.65, -3.26, 8.6], [-6.78, -2.61, 10.39], [-5.65, -3.26, 12.18], [-6.78, -2.61, 13.95], [-5.66, -3.28, 15.78], [-7.92, -0.65, 6.77], [-6.78, -1.3, 8.6], [-7.91, -0.65, 10.39], [-6.78, -1.3, 12.18], [-7.91, -0.64, 13.99], [-6.76, -1.31, 15.71], [-9.05, 1.31, 6.77], [-7.91, 0.66, 8.6], [-9.04, 1.31, 10.39], [-7.91, 0.66, 12.19], [-9.04, 1.29, 13.96], [-7.86, 0.66, 15.88], [-5.65, -0.65, 6.77], [-4.52, -1.3, 8.6], [-5.65, -0.65, 10.39], [-4.52, -1.31, 12.19], [-5.65, -0.66, 13.99], [-4.47, -1.33, 15.88], [-6.79, 1.31, 6.77], [-5.65, 0.66, 8.6], [-6.78, 1.31, 10.39], [-5.65, 0.65, 12.19], [-6.78, 1.31, 13.99], [-5.6, 0.65, 15.88], [-1.13, -0.65, 6.77], [-6.78, 2.61, 8.6], [-1.13, -0.65, 10.39], [-6.78, 2.61, 12.18], [-1.11, -0.65, 13.94], [-6.8, 2.68, 15.84], [-3.39, -0.65, 6.77], [-2.26, -1.3, 8.6], [-3.39, -0.65, 10.39], [-2.26, -1.3, 12.16], [-3.41, -0.65, 13.95], [-2.24, -1.26, 15.58], [-4.52, 1.31, 6.77], [-3.39, 0.66, 8.6], [-4.52, 1.31, 10.39], [-3.39, 0.66, 12.18], [-4.52, 1.29, 13.96], [-3.38, 0.63, 15.84], [-13.57, -2.61, 6.77], [-12.44, -3.26, 8.6], [-13.57, -2.61, 10.39], [-4.52, 2.62, 12.16], [-13.58, -2.6, 13.94], [-12.47, -3.22, 15.58], [-10.18, -4.57, 6.77], [-9.05, -5.22, 8.6], [-10.17, -4.57, 10.39], [-9.04, -5.21, 12.18], [-2.26, 1.29, 13.98], [-9.06, -5.2, 15.86], [-11.31, -2.61, 6.77], [-10.18, -3.26, 8.6], [-11.3, -2.61, 10.39], [-10.17, -3.26, 12.17], [-11.29, -2.6, 13.93], [-10.25, -3.26, 15.75], [-7.92, -4.57, 6.77], [-13.57, -1.3, 8.6], [-7.91, -4.57, 10.39], [-13.56, -1.3, 12.18], [-7.92, -4.57, 13.97], [-13.58, -1.3, 15.8], [-6.67, 0.23, 29.16], [-5.89, -2.08, 28.96], [-8.44, -1.81, 28.56], [-8.76, 0.69, 27.44], [-4.49, -2.95, 27.08], [-5.99, -0.91, 26.7], [-8.32, -1.83, 25.59], [-9.89, 0.21, 25.23], [-5.65, -3.36, 24.89], [-6.0, -0.93, 23.76], [-8.54, -0.58, 23.41], [-8.23, -3.12, 23.06], [-5.63, -3.38, 21.92], [-7.2, -1.34, 21.58], [-9.74, -1.01, 21.22], [-8.26, -3.16, 20.09], [-5.84, -2.11, 19.75], [-7.49, -0.11, 19.4], [-9.79, -0.94, 18.22], [-4.54, -2.89, 17.79], [-7.04, -2.61, 17.76], [-11.57, -0.42, 29.16], [-10.79, -2.73, 28.96], [-13.34, -2.47, 28.56], [-6.88, -3.88, 27.44], [-9.39, -3.6, 27.08], [-10.89, -1.56, 26.7], [-13.22, -2.48, 25.59], [-8.01, -4.36, 25.23], [-10.55, -4.02, 24.89], [-10.9, -1.58, 23.76], [-13.44, -1.23, 23.41], [-5.21, 2.1, 23.06], [-10.53, -4.02, 21.91], [-12.1, -1.99, 21.56], [-7.86, -5.55, 21.22], [-5.26, 2.09, 20.07], [-10.75, -2.76, 19.69], [-12.4, -0.77, 19.34], [-7.83, -5.64, 18.16], [-9.3, -3.57, 17.75], [-11.9, -3.48, 17.72], [-1.77, 0.88, 29.16], [-7.77, 2.49, 28.96], [-3.54, -1.16, 28.56], [-3.86, 1.34, 27.44], [-6.37, 1.62, 27.08], [-1.09, -0.26, 26.7], [-3.42, -1.18, 25.59], [-4.99, 0.87, 25.23], [-7.53, 1.2, 24.89], [-1.1, -0.28, 23.76], [-3.64, 0.07, 23.41], [-3.33, -2.46, 23.06], [-7.51, 1.2, 21.92], [-2.31, -0.68, 21.57], [-4.85, -0.32, 21.23], [-3.37, -2.51, 20.1], [-7.75, 2.45, 19.72], [-2.52, 0.57, 19.37], [-4.84, -0.34, 18.22], [-6.44, 1.56, 17.82], [-9.01, 2.0, 17.73]], "largest_force_eV_per_A": 0.044}, "run_times": ["structure search with the learned potential PET-MAD and D3 (159 atoms): 225 s on 16 vCPUs (Intel Xeon).", "r²SCAN+rVV10 relaxation of a slab in our DFT code, 3 runs (63 to 159 atoms): 27 to 309 s each on 16 vCPUs (AMD EPYC).", "r²SCAN+rVV10 single point of a slab in our DFT code, 3 runs (63 to 159 atoms): 21 to 207 s each on 16 vCPUs (AMD EPYC, Intel Xeon)."]}